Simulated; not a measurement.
{"material": "amorphous SiO₂/largely crystalline HfO₂ with an oxide layer of 50% La and 50% Zr, at 3.6×10¹⁴ cations/cm²", "family": "thinner and thicker dipole layers between amorphous silica and largely crystalline hafnia", "design": {"dopant": "La", "codopant": "Zr", "share": 50, "cations": 4}, "added_cations_1e14_per_cm2": {"La": 1.81, "Zr": 1.81}, "method": "Learned potentials made this structure. NEP89 quenched the two films, and PET-MAD relaxed them, and then, with every mass set to 25 u, melted the middle of the stack at 5000 K, held it at 3200 K for 4.5 ps, cooled it to 1400 K in 9 ps and then to 100 K, and relaxed it. r²SCAN at 500 eV (PAW, Γ point, dipole correction) then relaxed it for up to 12 steps, towards 0.12 eV/Å. Atoms tagged 0 stayed where the potentials put them, and those tagged 2 moved as one body. The undoped stacks' and crystalline oxides' values were calculated beforehand in the DFT code, with the same PAW files. A threshold shift is the vacuum step of a blank, which is the same stack with a layer of HfO₂, less this stack's. The blank's layer has as many cations as this one. What HSE06 adds to the blank is taken from a blank with eight. No cell was tested for whether bonds still join the silica to the hafnia.", "check_against_measurements": "At this dose the method failed its check. With La, Al and Y, mean shifts from the blank were 0.165 V off, where predicting no shift gives 0.166, though the three came out in the measured order. From the stack with no layer, which wasn't the check's zero, they were 0.05 V off. The measured values were interpolated or scaled from other doses, and the other elements and quantities are unchecked at this one. Measured with La alone, in other stacks: −55 mV for each 10¹⁴/cm² (Suarez-Segovia et al., IEEE Electron Device Letters), and −0.35 V from a cap of unknown dose (Sato et al., VLSI Symposium 2008). No measured shift was compared for Zr.", "limits": "There is no silicon channel, gate metal or fixed charge, and the layer was put at the interface by hand. The potentials have no explicit long-range electrostatics. PET-MAD's energies favour large dipoles more than r²SCAN's do, so it probably exaggerates differences between layers. The slab's free faces can set its gap. The melt's height is fixed by an assumed volume for each oxide, which the added thickness mostly repeats.", "note": "This is one small glass. Its step scatters from glass to glass by 0.6 to 1.2 V, depending on the layer, so only the mean of many is a prediction. A state's shares are as the DFT code divides it among the atoms, and another division would give other shares.", "zero_of_the_shifts": "The blank only adds HfO₂ to HfO₂, which should shift nothing, yet its vacuum step lies 0.21 ± 0.05 V from that of the stack with no layer, for an unknown cause. So the zero of these shifts is unsure by about that much, and those from the blank were mostly more negative than the measured ones.", "threshold_shift_of_all_cells_V": {"mean": -0.257, "standard_error": 0.071, "cells": 127, "mean_from_the_stack_with_no_layer": -0.046}, "r2SCAN": {"vacuum_step_hafnia_less_silica_eV": -1.206, "slab_gap_eV": 4.444, "highest_filled_state_shares": {"O": 0.95, "Si": 0.0, "Hf": 0.05, "Zr": 0.0, "La": 0.0}, "lowest_empty_state_shares": {"O": 0.38, "Si": 0.01, "Hf": 0.31, "Zr": 0.24, "La": 0.06}, "threshold_shift_V": -0.257, "largest_force_left_eV_per_angstrom": 0.055, "dopants": {"La": {"effective_coordination_number": 4.38, "oxygen_bond_angstrom": 2.361, "share_of_its_oxygens_on_Si": 0.7, "share_of_its_oxygens_on_Hf": 0.5}, "Zr": {"effective_coordination_number": 4.81, "oxygen_bond_angstrom": 2.058, "share_of_its_oxygens_on_Si": 0.33, "share_of_its_oxygens_on_Hf": 0.92}}, "Si_O_Si_bridges": 42, "oxygens_on_one_Si": 12, "O_O_bonds": 0}, "structure_from_the_learned_potentials": {"cell_angstrom": [10.5, 10.5, 28.0], "elements": "O Si O Si O O Si Si O Si O Si O O O O Si O O O O Si Si O O O Si O O O O O Si O O O O Si O O O O Si O O Si Si Si O O O Si O O Si O O O O O O Si Si O O O O O Si Si Si Si O O O O O Hf O Hf O Hf O O O O Hf O O O Hf O O O Hf Hf O O O O O Hf O O O Hf O O O O O Hf Hf Hf Hf Hf Hf O O Hf O O O O Hf Hf O Hf O O Hf O Hf O O O O Hf Hf Hf O O O O Zr La Zr O O La O O O O O", "tags": "11000111100000111010100001100110101010001001010000001100100111111111110012121112111122121221121111122122122212211212212221221212222211112212121111111111111", "positions_angstrom": [[9.189, 2.217, 14.752], [7.494, 3.878, 10.951], [5.775, 4.204, 5.637], [0.482, 7.724, 6.28], [7.397, 4.171, 7.647], [2.866, 3.684, 10.022], [5.722, 10.337, 10.926], [3.908, 8.652, 15.018], [6.749, 3.804, 12.431], [7.151, 4.893, 6.2], [1.87, 5.605, 8.516], [2.647, 4.184, 8.526], [4.549, 8.046, 6.538], [10.038, 4.964, 7.512], [7.125, 2.771, 9.787], [6.958, 5.257, 10.329], [6.239, 6.61, 9.961], [0.224, 9.252, 5.736], [7.423, 7.73, 9.902], [6.677, 8.81, 7.651], [5.317, 1.264, 11.519], [1.114, 0.074, 6.188], [10.056, 5.0, 5.88], [2.691, 8.866, 8.441], [0.391, 0.531, 7.557], [1.111, 4.388, 11.85], [2.493, 3.604, 11.58], [0.072, 7.45, 7.856], [1.223, 1.496, 5.407], [10.291, 5.92, 10.041], [6.639, 1.357, 14.146], [8.544, 4.627, 5.376], [3.028, 9.786, 9.717], [0.797, 4.043, 5.4], [2.504, 9.634, 11.307], [3.434, 2.932, 5.692], [7.014, 10.313, 9.943], [5.918, 7.465, 7.169], [4.088, 4.281, 7.79], [10.306, 6.548, 5.398], [4.18, 7.78, 13.655], [8.363, 1.619, 7.742], [0.286, 5.98, 8.536], [0.428, 0.494, 12.084], [2.669, 10.062, 6.242], [1.805, 0.648, 11.221], [9.507, 0.617, 8.364], [7.537, 9.067, 8.997], [5.611, 6.534, 8.462], [2.092, 7.518, 6.228], [8.942, 9.605, 8.469], [4.738, 3.371, 6.594], [8.452, 1.321, 12.296], [9.741, 1.043, 9.929], [7.131, 2.637, 8.131], [1.788, 3.089, 7.654], [9.081, 3.992, 11.257], [5.706, 2.26, 7.364], [6.842, 6.506, 6.232], [6.642, 6.97, 13.396], [4.62, 9.803, 9.845], [9.408, 0.374, 11.383], [5.426, 7.751, 12.586], [5.17, 6.981, 11.162], [3.774, 3.996, 12.457], [5.255, 9.585, 15.201], [5.909, 9.256, 12.165], [2.197, 0.724, 9.625], [8.255, 1.134, 13.939], [10.204, 5.161, 11.484], [1.808, 2.898, 6.016], [3.081, 8.616, 6.876], [2.312, 2.001, 11.945], [2.052, 8.948, 22.62], [9.02, 0.263, 18.964], [5.552, 8.946, 22.616], [8.665, 5.025, 14.964], [0.408, 6.558, 18.382], [2.222, 7.792, 18.672], [3.803, 2.548, 22.182], [2.065, 5.278, 18.926], [3.863, 1.407, 18.542], [0.75, 0.278, 16.729], [3.986, 2.621, 16.776], [3.805, 4.018, 20.791], [7.304, 4.016, 20.8], [5.515, 4.032, 17.179], [2.061, 6.505, 22.564], [6.744, 0.656, 16.866], [0.302, 4.021, 20.803], [7.302, 2.544, 22.186], [3.869, 7.956, 16.552], [0.375, 7.989, 17.025], [9.052, 6.504, 22.571], [3.802, 6.617, 18.446], [2.118, 3.952, 17.193], [3.84, 1.511, 14.127], [6.478, 5.8, 16.466], [0.369, 5.047, 17.008], [2.056, 3.696, 22.612], [7.306, 1.291, 20.6], [5.131, 2.612, 12.956], [3.811, 6.546, 20.606], [0.295, 1.295, 20.605], [9.526, 2.581, 17.986], [5.555, 5.135, 21.088], [0.3, 9.266, 20.806], [7.305, 6.544, 20.609], [3.72, 5.187, 16.958], [3.801, 9.266, 20.799], [9.05, 3.695, 22.62], [5.093, 1.17, 15.569], [9.474, 3.636, 16.197], [3.804, 7.797, 22.193], [1.975, 9.18, 17.174], [0.302, 7.799, 22.2], [9.052, 5.136, 21.096], [2.082, 10.468, 18.941], [5.554, 1.252, 22.552], [7.302, 7.796, 22.196], [3.801, 1.291, 20.6], [5.429, 7.792, 18.729], [7.304, 9.263, 20.802], [5.554, 6.502, 22.566], [0.31, 1.144, 18.501], [0.301, 2.548, 22.19], [5.513, 0.024, 19.017], [5.553, 10.38, 21.083], [0.304, 6.547, 20.614], [9.05, 8.947, 22.624], [2.051, 10.383, 21.089], [5.55, 3.694, 22.613], [7.169, 6.631, 18.344], [7.465, 3.346, 17.029], [5.617, 2.583, 18.679], [9.004, 5.896, 18.824], [2.051, 1.256, 22.557], [9.051, 10.384, 21.09], [7.506, 1.693, 18.394], [2.055, 5.137, 21.09], [1.012, 2.981, 15.779], [9.048, 1.253, 22.563], [2.019, 2.499, 18.532], [5.571, 5.27, 18.891], [5.799, 9.289, 17.389], [1.109, 1.03, 14.582], [6.833, 5.197, 14.52], [9.855, 6.254, 12.582], [2.44, 9.363, 15.034], [8.901, 8.115, 13.347], [8.982, 10.231, 14.298], [7.491, 8.261, 17.308], [5.596, 3.646, 14.942], [9.076, 9.322, 11.498], [3.903, 0.104, 17.009]]}, "structure_after_r2SCAN": {"cell_angstrom": [10.5, 10.5, 28.0], "elements": "O Si O Si O O Si Si O Si O Si O O O O Si O O O O Si Si O O O Si O O O O O Si O O O O Si O O O O Si O O Si Si Si O O O Si O O Si O O O O O O Si Si O O O O O Si Si Si Si O O O O O Hf O Hf O Hf O O O O Hf O O O Hf O O O Hf Hf O O O O O Hf O O O Hf O O O O O Hf Hf Hf Hf Hf Hf O O Hf O O O O Hf Hf O Hf O O Hf O Hf O O O O Hf Hf Hf O O O O Zr La Zr O O La O O O O O", "tags": "11000111100000111010100001100110101010001001010000001100100111111111110012121112111122121221121111122122122212211212212221221212222211112212121111111111111", "positions_angstrom": [[9.173, 2.097, 14.629], [7.517, 3.829, 10.924], [5.775, 4.204, 5.637], [0.482, 7.724, 6.28], [7.397, 4.171, 7.647], [2.882, 3.677, 10.015], [5.716, 10.268, 10.917], [3.876, 8.415, 14.895], [6.756, 3.724, 12.385], [7.151, 4.893, 6.2], [1.87, 5.605, 8.516], [2.647, 4.184, 8.526], [4.549, 8.046, 6.538], [10.038, 4.964, 7.512], [7.098, 2.741, 9.774], [7.041, 5.241, 10.32], [6.278, 6.567, 9.931], [0.224, 9.252, 5.736], [7.434, 7.714, 9.885], [6.677, 8.81, 7.651], [5.288, 1.192, 11.481], [1.114, 0.074, 6.188], [10.056, 5.0, 5.88], [2.691, 8.866, 8.441], [0.391, 0.531, 7.557], [1.123, 4.387, 11.834], [2.498, 3.603, 11.568], [0.072, 7.45, 7.856], [1.223, 1.496, 5.407], [10.274, 5.892, 10.033], [6.636, 1.196, 14.046], [8.544, 4.627, 5.376], [3.05, 9.784, 9.7], [0.797, 4.043, 5.4], [2.505, 9.641, 11.276], [3.434, 2.932, 5.692], [7.016, 10.295, 9.95], [5.918, 7.465, 7.169], [4.088, 4.281, 7.79], [10.306, 6.548, 5.398], [4.122, 7.575, 13.514], [8.363, 1.619, 7.742], [0.286, 5.98, 8.536], [0.438, 0.475, 12.018], [2.669, 10.062, 6.242], [1.819, 0.658, 11.167], [9.507, 0.617, 8.364], [7.537, 9.067, 8.997], [5.611, 6.534, 8.462], [2.092, 7.518, 6.228], [8.942, 9.605, 8.469], [4.738, 3.371, 6.594], [8.427, 1.243, 12.205], [9.773, 1.067, 9.9], [7.131, 2.637, 8.131], [1.788, 3.089, 7.654], [9.11, 3.895, 11.205], [5.706, 2.26, 7.364], [6.842, 6.506, 6.232], [6.625, 6.86, 13.32], [4.638, 9.725, 9.822], [9.43, 0.337, 11.315], [5.409, 7.632, 12.514], [5.164, 6.888, 11.09], [3.778, 3.971, 12.456], [5.244, 9.328, 15.044], [5.898, 9.15, 12.13], [2.257, 0.742, 9.586], [8.247, 1.022, 13.834], [10.195, 5.093, 11.451], [1.808, 2.898, 6.016], [3.081, 8.616, 6.876], [2.3, 2.0, 11.918], [2.061, 8.658, 22.446], [9.022, 0.001, 18.791], [5.561, 8.656, 22.441], [8.657, 4.854, 14.888], [0.416, 6.296, 18.228], [2.23, 7.522, 18.52], [3.812, 2.259, 22.008], [2.079, 5.004, 18.762], [3.862, 1.151, 18.382], [0.722, 0.008, 16.586], [3.998, 2.368, 16.624], [3.814, 3.728, 20.617], [7.314, 3.727, 20.626], [5.528, 3.783, 17.026], [2.07, 6.215, 22.39], [6.755, 0.397, 16.703], [0.311, 3.731, 20.629], [7.311, 2.254, 22.012], [3.86, 7.696, 16.397], [0.354, 7.749, 16.905], [9.061, 6.214, 22.397], [3.811, 6.354, 18.283], [2.143, 3.701, 17.041], [3.85, 1.345, 14.009], [6.474, 5.59, 16.349], [0.406, 4.824, 16.842], [2.065, 3.407, 22.437], [7.315, 1.002, 20.426], [5.099, 2.541, 12.92], [3.82, 6.256, 20.431], [0.304, 1.005, 20.431], [9.528, 2.345, 17.853], [5.564, 4.846, 20.914], [0.309, 8.977, 20.632], [7.314, 6.255, 20.435], [3.733, 4.937, 16.795], [3.81, 8.976, 20.625], [9.059, 3.406, 22.445], [5.093, 0.885, 15.429], [9.476, 3.457, 16.093], [3.813, 7.508, 22.018], [1.956, 8.92, 17.043], [0.311, 7.51, 22.025], [9.061, 4.847, 20.921], [2.073, 10.199, 18.774], [5.563, 0.963, 22.378], [7.312, 7.507, 22.022], [3.81, 1.002, 20.426], [5.43, 7.534, 18.574], [7.314, 8.974, 20.627], [5.563, 6.212, 22.391], [0.301, 0.9, 18.337], [0.31, 2.259, 22.016], [5.529, -0.241, 18.848], [5.562, 10.09, 20.908], [0.314, 6.257, 20.44], [9.059, 8.658, 22.45], [2.06, 10.094, 20.914], [5.559, 3.404, 22.438], [7.178, 6.381, 18.194], [7.473, 3.113, 16.897], [5.618, 2.317, 18.52], [9.009, 5.607, 18.64], [2.06, 0.967, 22.382], [9.06, 10.094, 20.915], [7.508, 1.431, 18.233], [2.064, 4.847, 20.915], [1.01, 2.747, 15.651], [9.058, 0.964, 22.388], [2.025, 2.233, 18.366], [5.576, 5.01, 18.737], [5.806, 9.021, 17.244], [1.096, 0.817, 14.484], [6.851, 5.044, 14.394], [9.779, 6.138, 12.566], [2.426, 9.145, 14.913], [8.83, 8.043, 13.172], [9.002, 10.128, 14.174], [7.511, 8.028, 17.191], [5.601, 3.5, 14.82], [9.134, 9.28, 11.356], [3.906, -0.162, 16.866]]}, "run_times": ["melt and quench of 2 cells with the learned potential PET-MAD, 64 runs (155 atoms): 3,767 to 5,596 s each on 4 vCPUs (AMD EPYC, Intel Xeon).", "r²SCAN relaxation, 128 runs (155 atoms): 109 to 782 s each on 16 vCPUs (AMD EPYC, Intel Xeon).", "HSE06 single point, 3 runs (155 atoms): 532 to 714 s each on 16 vCPUs (AMD EPYC, Intel Xeon)."]}